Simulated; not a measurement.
{"formula": "Sr3Pd2", "space_group": "P4/mbm", "property": "electric field gradients and quadrupole couplings", "method": {"name": "r²SCAN", "program": "our DFT code", "known_error": "In our tests on 74 crystals, 83 quadrupole couplings of various elements lay typically 10% from the measured ones, and within 25% four times in five, though small ones can be far off."}, "notes": ["The gradients are for atoms at rest. Vzz is the tensor's principal value of largest size. A coupling is the size of eQVzz/h, for the isotope's tabulated quadrupole moment Q (Stone, IAEA, INDC(NDS)-0833, 2021). A site's number counts its element's sites in the structure's order.", "The gradient at Pd is what is left of large parts that cancel. In our repeats of gradients over 0.3 × 10²¹ V/m² that passed our other checks, our DFT code's and VASP's sizes differed by over a quarter at 3 of 36 sites of Pd and 12 of 55 of Pt."], "caution": "Some of these results are doubtful; see the notes after them.", "values": {"sites": {"Sr1": {"Vzz_1e21_V_per_m2": 4.66, "asymmetry": 0.0, "isotope": "87Sr", "quadrupole_coupling_size_MHz": 34.4, "highest_NQR_line_MHz": 5.73}, "Sr2": {"Vzz_1e21_V_per_m2": 5.49, "asymmetry": 0.15, "isotope": "87Sr", "quadrupole_coupling_size_MHz": 40.5, "highest_NQR_line_MHz": 6.73}, "Pd": {"Vzz_1e21_V_per_m2": -7.19, "asymmetry": 0.44, "Vzz_axis": "at right angles to c (towards a neighbouring Pd)", "isotope": "105Pd", "quadrupole_coupling_size_MHz": 115, "highest_NQR_line_MHz": 33.2}}}, "structure": {"cell": {"a": 8.182, "c": 4.497}, "sites": [["Sr", "2a", 0, 0, 0], ["Sr", "4h", 0.1612, 0.6612, 0.5], ["Pd", "4g", 0.3782, 0.8782, 0]], "relaxed_in": "r²SCAN", "starting_structure": "a calculated one from the Alexandria database"}, "ground_state": {"method": "r²SCAN", "program": "our DFT code", "energy_above_hull_meV_per_atom": 41, "magnetic_order": "none"}, "notes_on_the_results": {"notes": ["By Löwdin's projections, Pd's d orbitals hold 9.48 electrons, and dxy + dx²−y² − (dxz + dyz)/2 − dz² is 0.00, with z along the axis of Vzz. These counts move charge from anions to cations, so they compare only between sites with like neighbours, and to about 0.03 electron. A positive imbalance makes Vzz more positive, but uneven p orbitals, which aren't counted, often outweigh it.", "At Sr1 and Sr2, a coarser mesh of k-points may change the gradient by up to a quarter, or by 0.04 × 10²¹ V/m² where it is small.", "The remaining notes are on the crystal's structure and ground state.", "The crystal lies 41 meV per atom above another structure of this formula, one built by analogy with a form of Sr₃Pt₂, in space group R-3."]}, "run_times": {"this_property": ["Our DFT code, r²SCAN single point with electric field gradients, 2 runs (10 atoms): 9 s (648 k-points) and 15 s (1,274 k-points) on 16 vCPUs (AMD EPYC).", "Our DFT code, r²SCAN single point (10 atoms, 300 k-points): 30 s on 4 vCPUs (Intel Xeon).", "Together these used 8.4 vCPU-minutes."]}}